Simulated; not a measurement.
{"formula": "V2CoPt8", "space_group": "C2/m", "property": "magnetic ground state among collinear orders", "method": {"name": "r²SCAN", "program": "dft", "known_error": "On metals of V to Ni other than oxides and halides in our tests, it told rightly whether a magnet has a net moment or is an antiferromagnet in 82 of 96, made strong magnets' net moments 14% too large on average, and gave moments to 13 of 22 that have no magnetic order. Its competing phases and elements may have used any of our builds. Put on one zero, their energies agreed within 0.13 meV per atom in nine of ten, but about one magnetic run in fifty ended in another state."}, "notes": ["The moments are spins alone, and a site's is that within a sphere whose radius is about 0.4 of its atom's shortest bond.", "A label such as Pt2 counts that element's sites, in the structure's order.", "The values with spin–orbit coupling rest on a further run, with no atom moved and the spins started along c. All the others leave it out.", "Moments that are too large can reverse the polarisation's sign, as they do in iron.", "r²SCAN puts the magnetic metals Cr, Fe and Co too low in energy beside many of their compounds, so one that has been made can seem unstable, most of all where that element is among its competing phases.", "In our tests r²SCAN made most magnetic metals' net moments too large, a few by over half. A weak moment can be several times too large, and even a large one may not be real."], "caution": "Some of these results are doubtful; see the notes after them.", "structure": {"cell": {"a": 13.939, "b": 3.878, "c": 6.196, "beta": 105.92}, "sites": [["V", "4i", 0.2746, 0, 0.3505], ["Co", "2a", 0, 0, 0], ["Pt", "4i", 0.099, 0, 0.4556], ["Pt", "4i", 0.1804, 0, 0.9158], ["Pt", "4i", 0.3571, 0, 0.8012], ["Pt", "4i", 0.454, 0, 0.2698]], "relaxed_in": "r²SCAN", "starting_structure": "a calculated one from the Alexandria database"}, "values": {"magnetic_order": "ferrimagnetic", "kind_of_order_is_decided_in_this_method": true, "net_moment_μB_per_formula_unit": 0.4, "magnetisation_T": 0.029, "site_moments_μB": {"V": -1.14, "Co": 2.22, "Pt2": 0.16, "Pt3": 0.1, "Pt4": 0.14}, "spin_polarisation_at_fermi_level_percent": -29, "with_spin_orbit": {"sizes_of_spin_moments_μB": {"V": 1.07, "Co": 2.2, "Pt": {"from": 0.02, "to": 0.13}}, "net_spin_moment_μB_per_formula_unit": 0.44}, "without_it_on_the_same_k_points": {"sizes_of_spin_moments_μB": {"V": 1.12, "Co": 2.22, "Pt": {"from": 0.03, "to": 0.15}}, "net_spin_moment_μB_per_formula_unit": 0.44}, "list_of_orders": [{"order": "the ground state's order (spins opposed in none of the V–V pairs at 2.88 Å, all of the Co–V pairs at 3.86 Å, none of the V–V pairs at 4.63 Å and none at 6.06 Å)", "energy_meV_per_magnetic_atom": -21}, {"order": "spins opposed in all of the V–V pairs at 2.88 Å, none of the Co–V pairs at 3.86 Å, all of the V–V pairs at 4.63 Å and none at 6.06 Å", "energy_meV_per_magnetic_atom": -8.2}, {"order": "spins opposed in none of the V–V pairs at 2.88 Å, all of the Co–V pairs at 3.86 Å, all of the V–V pairs at 4.63 Å and all at 6.06 Å", "energy_meV_per_magnetic_atom": -7.1}, {"order": "parallel spins (0.8 μB on V)", "energy_meV_per_magnetic_atom": 0}]}, "ground_state": {"method": "r²SCAN", "program": "dft", "energy_above_hull_meV_per_atom": 61}, "notes_on_the_results": {"notes": ["By their coarse meshes of k-points, the list's energies can be several meV off.", "The polarisation is averaged over about 0.1 eV, and is negative since it favours the minority spin.", "Spins are parallel out to 2.89 Å, and opposed in all of the Co–V pairs at 3.85 Å and in none of the Co–Co pairs at 3.88 Å.", "This is the lowest state found from 14 collinear starts. The list's distances and energies, per V or Co atom, are from rougher runs with fewer k-points, on the structure relaxed from parallel spins. With the two compared states relaxed and with the full k-points, this state lies 19.7 meV per V or Co atom below parallel spins. The list leaves out further states, from −6.2 up."]}}